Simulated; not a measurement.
{"formula": "Ba3SrPo4", "space_group": "Cmmm", "property": "orbital make-up of the electronic states", "method": {"name": "r²SCAN+rVV10, with Löwdin's projections of the states", "program": "our DFT code", "known_error": "In our tests on 61 crystals, our DFT code and VASP agreed within 0.05 eV on a centre and 1 point on a share nine times in ten, but another choice of orbitals often changes a share by 10 to 60% of itself, and typically moves a centre by 0.1 eV, or by 0.3 for an early metal's d and 0.7 for a metal's p."}, "notes": ["Our DFT code projects the states on free atoms' orbitals, made orthogonal by Löwdin's method, and our own script averages over energy, so counts and shares are approximate.", "A shell's centre is the mean energy of the middle 80% of its filled states, over all its element's atoms, and its marks are the means around their 10% and 90% points. Its count includes its share of the bonds, so a formally empty shell has one too.", "Energies are from the valence-band top, and states are counted down to −17 eV. A shell may have gaps between its marks, so its centre is a mean and needn't be a level. Weight in a distant band can pull a mark far out, and the centre too.", "The shares of the highest filled and the lowest empty state are means over any states that are degenerate with them. Those within 0.3 eV can differ, since a flatter band nearby can outweigh that state.", "The rest of the states lies in shells that aren't named, such as most elements' outer s, or in no orbital, as between the atoms. Most metals' empty p shells aren't projected on, so their neighbours' counts and shares take in part of that weight.", "The empty d shells of Ba and Sr are projected on for the shares, and not for the counts.", "The d shells of Ba and Sr are wide enough to take in part of the neighbours' states, so their weight in the filled states can be too high.", "These states are calculated without spin–orbit coupling, which would split Ba 5p and Po 6p.", "The remaining notes are on the crystal's structure and ground state.", "Nearly all the compounds of Po from which the hull is built are copies of like elements' compounds, so a missing competing phase is likelier than usual.", "Without spin–orbit coupling, the gap in r²SCAN+rVV10 of a compound of Pb, Bi or Po can be far wider than the real one, as it is in PbTe and Bi₂Te₃.", "With spin–orbit coupling a gap in r²SCAN+rVV10 is usually too narrow, so it needn't be nearer the real one than the gap without."], "values": {"filled_shells": {"Ba 5p": {"electrons_per_atom": 6.0, "centre_eV": -12.93, "lower_mark_eV": -13.2, "upper_mark_eV": -12.2}, "Po 6p": {"electrons_per_atom": 5.4, "centre_eV": -1.12, "lower_mark_eV": -2.0, "upper_mark_eV": -0.5}}, "shares_within_0.3_eV_of_the_valence_band_top_percent": {"Po 6p": 91, "Ba 5d": 6, "Sr 4d": 1, "the rest": 2}, "shares_within_0.3_eV_of_the_conduction_band_bottom_percent": {"Ba 5d": 77, "Sr 4d": 17, "Po 6p": 3, "the rest": 3}, "shares_of_the_highest_filled_state_percent": {"Po 6p": 98, "the rest": 2}, "shares_of_the_lowest_empty_state_percent": {"Ba 5d": 79, "Sr 4d": 18, "the rest": 2}}, "structure": {"cell": {"a": 9.995, "b": 14.135, "c": 4.997}, "sites": [["Ba", "2a", 0, 0, 0], ["Ba", "4f", 0.25, 0.25, 0.5], ["Sr", "2b", 0.5, 0, 0], ["Po", "4h", 0.2582, 0, 0.5], ["Po", "4i", 0, 0.2541, 0]], "relaxed_in": "r²SCAN+rVV10", "starting_structure": "a guess, made by putting other elements into another crystal's structure, with its cell estimated from like compounds, by learned potentials and a fit to DFT's volumes"}, "ground_state": {"method": "r²SCAN+rVV10", "program": "our DFT code", "energy_above_hull_meV_per_atom": 8, "magnetic_order": "none"}, "notes_on_the_results": {"notes": ["The highest energy at which Ba 5p holds most of the states is −12.70 eV, and the next band begins 0.85 eV above that."]}, "run_times": {"this_property": ["Our DFT code, r²SCAN+rVV10 single point with density of states, 2 runs (8 atoms, 45 k-points, 539-point k-mesh for the density of states): 17 to 26 s each on 16 vCPUs.", "Of these, the runs added for the analysis of the shells (methods run: r²SCAN+rVV10) used 6.9 vCPU-minutes.", "Of these, the runs added for the analysis of the band edges (methods run: r²SCAN+rVV10) used 4.5 vCPU-minutes.", "A calculation may also rest on runs that weren't added for it."]}}